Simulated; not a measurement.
{"formula": "LiMn4O8", "space_group": "P2_12_12_1", "property": "electric field gradients and quadrupole couplings", "method": {"name": "r²SCAN+U (U = 1.7 eV on Mn)", "program": "dft", "known_error": "In our tests on 74 crystals, none a known magnet or with a U, 83 quadrupole couplings lay typically 10% from the measured ones, but small ones can be far off, and in four salts with nearly degenerate d orbitals Fe's Mössbauer splittings were mostly 1.6 to 3 times too large."}, "notes": ["The gradients are for atoms at rest. Vzz is the tensor's principal value of largest size. A coupling is the size of eQVzz/h, for the isotope's tabulated quadrupole moment Q (Stone, IAEA, INDC(NDS)-0833, 2021). A site's number counts its element's sites in the structure's order.", "The gradients are those of the magnetic state, whose order, uneven filling of the orbitals or slight distortion can give a site a gradient or an asymmetry that the structure's symmetry forbids. Where it makes a site's atoms differ, the largest is given. An NQR line leaves out the hyperfine field of that order, which would split it.", "The remaining notes are on the crystal's structure and ground state.", "In our tests on oxides, the gap in r²SCAN with a U missed measured ones by 0.5 eV on average, and was about as often too wide as too narrow.", "r²SCAN+U can choose the wrong magnetic order, or give one to a crystal that really has none.", "With a U, an order of the d orbitals can distort a crystal far more than it really does."], "caution": "Some of these results are doubtful; see the notes after them.", "values": {"sites": {"Li": {"Vzz_1e21_V_per_m2": 0.028, "asymmetry": 0.84, "isotope": "7Li", "quadrupole_coupling_size_MHz": 0.027, "highest_NQR_line_MHz": 0.015}, "Mn1": {"Vzz_1e21_V_per_m2": -5.3, "asymmetry": 0.89, "Vzz_axis": "towards a neighbouring O", "isotope": "55Mn", "quadrupole_coupling_size_MHz": 42.3, "highest_NQR_line_MHz": 11.4}, "Mn2": {"Vzz_1e21_V_per_m2": -1.72, "asymmetry": 0.02, "Vzz_axis": "at 39° to its shortest bond (to O)", "isotope": "55Mn", "quadrupole_coupling_size_MHz": 13.7, "highest_NQR_line_MHz": 4.11}, "Mn3": {"Vzz_1e21_V_per_m2": -2.05, "asymmetry": 0.81, "Vzz_axis": "at 38° to its shortest bond (to O)", "isotope": "55Mn", "quadrupole_coupling_size_MHz": 16.4, "highest_NQR_line_MHz": 4.46}, "Mn4": {"Vzz_1e21_V_per_m2": -2.23, "asymmetry": 0.97, "isotope": "55Mn", "quadrupole_coupling_size_MHz": 17.8, "highest_NQR_line_MHz": 4.73}, "O1": {"Vzz_1e21_V_per_m2": -7.69, "asymmetry": 0.51, "isotope": "17O", "quadrupole_coupling_size_MHz": 4.76, "highest_NQR_line_MHz": 1.36}, "O2": {"Vzz_1e21_V_per_m2": -4.11, "asymmetry": 0.32, "isotope": "17O", "quadrupole_coupling_size_MHz": 2.55, "highest_NQR_line_MHz": 0.749}, "O3": {"Vzz_1e21_V_per_m2": -3.53, "asymmetry": 0.35, "isotope": "17O", "quadrupole_coupling_size_MHz": 2.18, "highest_NQR_line_MHz": 0.64}, "O4": {"Vzz_1e21_V_per_m2": -4.02, "asymmetry": 0.51, "isotope": "17O", "quadrupole_coupling_size_MHz": 2.49, "highest_NQR_line_MHz": 0.713}, "O5": {"Vzz_1e21_V_per_m2": -3.45, "asymmetry": 0.58, "isotope": "17O", "quadrupole_coupling_size_MHz": 2.14, "highest_NQR_line_MHz": 0.605}, "O6": {"Vzz_1e21_V_per_m2": -3.56, "asymmetry": 0.35, "isotope": "17O", "quadrupole_coupling_size_MHz": 2.2, "highest_NQR_line_MHz": 0.646}, "O7": {"Vzz_1e21_V_per_m2": -3.13, "asymmetry": 0.43, "isotope": "17O", "quadrupole_coupling_size_MHz": 1.94, "highest_NQR_line_MHz": 0.562}, "O8": {"Vzz_1e21_V_per_m2": -5.67, "asymmetry": 0.67, "isotope": "17O", "quadrupole_coupling_size_MHz": 3.51, "highest_NQR_line_MHz": 0.981}}}, "structure": {"cell": {"a": 8.079, "b": 8.092, "c": 8.36}, "sites": [["Li", "4a", 0.0052, 0.0047, 0.4991], ["Mn", "4a", 0.1205, 0.8719, 0.8741], ["Mn", "4a", 0.1216, 0.1263, 0.1249], ["Mn", "4a", 0.1251, 0.3825, 0.3658], ["Mn", "4a", 0.127, 0.6243, 0.614], ["O", "4a", 0.1043, 0.8994, 0.1342], ["O", "4a", 0.1051, 0.111, 0.8994], ["O", "4a", 0.1155, 0.616, 0.3865], ["O", "4a", 0.1162, 0.3894, 0.5931], ["O", "4a", 0.1346, 0.631, 0.8466], ["O", "4a", 0.1359, 0.1473, 0.3553], ["O", "4a", 0.1371, 0.3676, 0.1348], ["O", "4a", 0.1456, 0.8572, 0.6197]], "relaxed_in": "r²SCAN+U (U = 1.7 eV on Mn)", "starting_structure": "a measured one from the Crystallography Open Database"}, "ground_state": {"method": "r²SCAN+U", "program": "dft", "energy_above_hull_meV_per_atom": 34, "magnetic_order": "antiferromagnetic"}, "notes_on_the_results": {"notes": ["By Löwdin's projections, Mn1's d orbitals hold 5.04 electrons, and dxy + dx²−y² − (dxz + dyz)/2 − dz² is −0.35, with z along the axis of Vzz; Mn3's d orbitals hold 4.99 electrons, and dxy + dx²−y² − (dxz + dyz)/2 − dz² is 0.00, with z along the axis of Vzz; Mn4's d orbitals hold 4.99 electrons, and dxy + dx²−y² − (dxz + dyz)/2 − dz² is 0.00, with z along the axis of Vzz. These counts move charge from anions to cations, so they compare only between sites with like neighbours, and to about 0.03 electron. A positive imbalance makes Vzz more positive, but uneven p orbitals, which aren't counted, often outweigh it.", "Where the asymmetry is near 1, Vzz's sign and axis say little.", "The remaining notes are on the crystal's structure and ground state.", "The crystal's relaxation began in space group P2_13 with 52 atoms in the primitive cell, and didn't keep that symmetry.", "The electrons with a U may settle in several states, and this is the lowest that a search found in this cell."]}, "run_times": {"this_property": ["r²SCAN+U single point with electric field gradients (52 atoms, 96 k-points, spin-polarised): 4.3 min on 16 vCPUs (AMD EPYC).", "r²SCAN+U single point (52 atoms, 96 k-points, spin-polarised): 5.2 min on 16 vCPUs (AMD EPYC).", "Together these used 2.5 vCPU-hours."]}}